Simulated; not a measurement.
{"formula": "SiC", "space_group": "F-43m", "property": "piezoelectric response", "method": {"name": "r²SCAN, from the Berry phases and stresses of strained cells, the Born charges and the vibrations at Γ, at 0 K", "program": "dft", "known_error": "In our tests of r²SCAN on three crystals like wurtzite, d₃₃ was 2 to 20% from the measured one, and a soft crystal's coefficients, or those whose electrons' and atoms' parts largely cancel, can be much further off."}, "notes": ["The coefficients are the independent ones of one domain, in Voigt's notation, with x along a and y in the plane of a and b. e is for a held strain, and d for a free crystal.", "The remaining notes are on the crystal's structure and ground state.", "The gap in r²SCAN is typically 20 to 30% too narrow, by our tests."], "caution": "Some of these results are doubtful; see the notes after them.", "structure": {"cell": {"a": 4.356}, "sites": [["Si", "4a", 0, 0, 0], ["C", "4c", 0.25, 0.25, 0.25]], "relaxed_in": "r²SCAN", "starting_structure": "a measured one from the Crystallography Open Database"}, "values": {"largest_longitudinal_e_C_per_m2": 0.11, "largest_longitudinal_d_pC_per_N": 0.2, "largest_shear_d_pC_per_N": 0.4, "size_of_hydrostatic_d_pC_per_N": 0.0, "largest_longitudinal_g_mV_m_per_N": 2.4, "largest_thickness_coupling_k2_percent": 0.0, "largest_shear_thickness_coupling_k2_percent": 0.0, "largest_clamped_film_e31f_C_per_m2": 0.09, "largest_harvesting_figure_GPa": 0.1, "e_C_per_m2": {"e14": -0.09}, "d_pC_per_N": {"d14": -0.4}, "elastic_constants_GPa": {"C11": 414, "C12": 135, "C44": 261}}, "measured": ["Measured: C11 390 GPa (cubic).", "Measured: C12 142 GPa (cubic).", "Measured: C12 142 GPa (zinc blende (3C, beta), quoted earlier experiment).", "Measured: C44 256 GPa (β, single crystal, 298 K).", "Measured: C44 236 GPa.", "Measured: C44 256 GPa (zinc blende (3C, beta), quoted earlier experiment)."], "ground_state": {"method": "r²SCAN", "program": "dft", "energy_above_hull_meV_per_atom": 0, "magnetic_order": "none"}, "notes_on_the_results": {"notes": ["The longitudinal e is largest in size along [111], at −0.11 C/m². Of that, −1.05 comes from the electrons with the atoms held, and +0.94 from the atoms' shifts, which follow the vibration at 799 cm⁻¹ (70% C and 30% Si, by kinetic energy).", "A plate's most nearly longitudinal thickness vibration has a coupling k² of under 0.1%, however the plate is cut. A shear thickness vibration's k² is under 0.1% in any cut.", "In a film that its substrate holds in the plane, the transverse coefficient e₃₁,f, which is the charge on its faces for a stretch in the plane, is up to 0.09 C/m² in size, with the film's normal along [001]. The harvesting figure e₃₁,f²/ε is up to 0.1 GPa, with the normal along [001], where the film's relative permittivity is 9.8.", "In size, the largest longitudinal d is 0.2 pC/N, along [111]. The largest voltage coefficient g of a plate with electrodes on its faces, which is d over the free crystal's permittivity, both along its normal, is 2.4 mV m/N, along [111]. The largest shear coefficient of any cut is 0.4 pC/N in size, with the field along [001], and the shear in the plane normal to the field. The crystal isn't polar, so an equal pressure on all sides gives no polarisation.", "The electrons' and the atoms' parts largely cancel, so e and the figures that follow from it are rough.", "The remaining notes are on the crystal's structure and ground state.", "One structure of this formula that might lie lower, SiC (space group R3m, with 98 atoms in its primitive cell), went uncalculated, so the energy above the hull may be too low."]}, "run_times": {"this_property": ["r²SCAN DFPT Γ-point phonons, permittivity and Born charges with their ground state (2 atoms, 432 k-points, 576-point k-mesh for the field's response in a reduced basis): 23 s on 4 vCPUs (Intel Xeon).", "r²SCAN single point with Berry-phase polarisation, 3 runs (2 atoms, 8×8×8 k-mesh): 2 to 4 s each on 4 vCPUs (AMD EPYC), summing to 9 s.", "Together these used 2.1 vCPU-minutes."]}}